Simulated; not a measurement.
{"formula": "YScO3", "space_group": "Ibca", "property": "vacancy", "of": {"defect": "Sc vacancy", "site": ["Sc", "8c", 0.4626, 0, 0.25], "charge": 0}, "method": {"name": "r²SCAN supercell, relaxed in a fixed cell", "program": "dft", "known_error": "In 25 pure metals the vacancy's energy was 0.3 eV from the measured one on average and up to 1.1 eV off, and five vacancies other than O's in compounds with a gap were 0.2 to 1.1 eV too low; no alloy or metallic compound was checked, and of magnetic compounds only two oxides, whose O vacancies were 0.3 and 0.9 eV too high."}, "notes": ["Those differ slightly, which adds to the error of any difference between the runs, and can by itself fail a check.", "It is in a supercell of 80 atoms that repeats every 10.2 Å.", "In the compound the chemical potential of Sc is at most its element's, and wherever it is lower, the vacancy costs less by as much.", "Only the neutral defect was calculated, though in a crystal with a gap a charged one may cost less.", "An element's sites are numbered in the order in which the structure lists them.", "The remaining notes are on the crystal's structure and ground state.", "The gap in r²SCAN is typically 20 to 30% too narrow, by our tests."], "caution": "Some of these results are doubtful; see the notes after them.", "structure": {"cell": {"a": 10.187, "b": 10.213, "c": 10.293}, "sites": [["Y", "8d", 0.25, 0.0322, 0], ["Y", "8e", 0, 0.25, 0.0361], ["Sc", "8b", 0.25, 0.25, 0.25], ["Sc", "8c", 0.4626, 0, 0.25], ["O", "16f", 0.1098, 0.1505, 0.8744], ["O", "16f", 0.1163, 0.1082, 0.1616], ["O", "16f", 0.1577, 0.1224, 0.6182]], "relaxed_in": "r²SCAN", "starting_structure": "an ordered model of a disordered alloy, made by putting other elements into a structure from the Materials Project or the Crystallography Open Database and relaxing it with the learned potential PET-OMat"}, "values": {"formation_energy_with_its_atom_put_in_its_element_eV": 13.32, "the_same_with_no_atom_moved_eV": 15.55, "element_as": "hcp Sc (space group P6_3/mmc, ferromagnetic in r²SCAN, unlike the real metal; the moments lower that metal by about 40 meV per Sc atom)", "change_of_net_moment_muB": 1.0}, "ground_state": {"method": "r²SCAN", "program": "dft", "energy_above_hull_meV_per_atom": 38, "magnetic_order": "none"}, "notes_on_the_results": {"notes": ["Of the sites that DFT relaxed, the cheapest is Sc2.", "Relaxing moves the nearest atoms: 6 O by between 0.25 Å inwards and 0.42 Å outwards. The distances that shorten by 0.4 Å or more, to under 3.6 Å, are 1 O–O from 2.86 to 1.33 Å, 2 O–Y from 4.01 to 3.45 Å, 2 O–Sc from 3.81 to 3.39 Å and 2 O–Sc from 4.01 to 3.46 Å.", "The crystal's gap in r²SCAN is 4.54 eV, and the vacancy leaves 1.0 empty states in it, about 1.4 eV above the valence band. Its filled levels lie up to about 0.2 eV above the valence band.", "Many real oxides, nitrides and halides trap a hole on one or two anions beside a cation's vacancy, and a functional without exact exchange tends to spread it. So such a vacancy's empty levels may lie much deeper in the gap, and nothing here shows that it is a shallow acceptor.", "A learned potential (PET-OMat) gave DFT its first guesses. It also pushed the atoms around this vacancy to look for other minima, and found six low ones. One of those led DFT to the form that counts. Such a search can miss a still lower one. Eight further starting structures for DFT had a new bond between two of the vacancy's anions. Those gave no clearly lower form. Also relaxed: Sc1 from a pushed guess, 0.39 eV higher (its largest move is O's 1.36 Å and its shortest new contact is O–O at 1.32 Å); Sc1 from another pushed guess, 0.45 eV higher (its largest move is O's 1.42 Å and its shortest new contact is O–O at 1.34 Å); Sc1 from another pushed guess, 0.47 eV higher (its largest move is O's 1.25 Å and its shortest new contact is O–O at 1.34 Å); Sc2 from another pushed guess, 0.52 eV higher; Sc2 from another pushed guess, 0.56 eV higher; Sc1 from another pushed guess, 0.65 eV higher; Sc1 from another pushed guess, 0.70 eV higher; Sc2 from another pushed guess, 0.75 eV higher; Sc1 from its first guess, 1.07 eV higher; Sc2 from its first guess, 1.14 eV higher; Sc2 from another pushed guess, 1.20 eV higher.", "The remaining notes are on the crystal's structure and ground state.", "Another structure of this formula, one from the Materials Project in space group Pnma, lies 23 meV per atom below the crystal."]}, "run_times": {"this_property": ["The learned potential PET-OMat, relaxations of a supercell with a vacancy (79 atoms, 2 defect positions): 1.7 min on 16 vCPUs (AMD EPYC).", "r²SCAN relaxation in a fixed cell, 47 runs (8 k-points): from 34 s (80 atoms, 5 steps) to 3.9 min (79 atoms, spin-polarised, 18 steps) on 16 vCPUs, summing to 77 min.", "r²SCAN single point, 52 runs: from 14 s (40 atoms, 54 k-points) to 1.9 min (79 atoms, 8 k-points, spin-polarised) on 16 vCPUs (AMD EPYC), summing to 45 min.", "r²SCAN single point (40 atoms, 16 k-points): 12 s on 4 vCPUs (AMD EPYC 9R45).", "r²SCAN single point, 2 runs (79 atoms, 8 k-points, spin-polarised): 2.4 to 2.7 min each on 16 vCPUs (AMD EPYC).", "Together these used 34 vCPU-hours.", "Its runs, timed or not, include those on the perfect crystal, but not any shared ones behind its element's energy."]}}